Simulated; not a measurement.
{"formula": "NaLi2CeBr6", "space_group": "R3", "property": "refractive index and optical absorption", "method": {"name": "r²SCAN+U by independent particles, moved to HSE06's gap, without excitons, local fields, phonons or spin–orbit coupling", "program": "dft", "known_error": "We have no test on magnets, and in our tests on 54 other crystals with direct gaps over 1.2 eV, it missed the refractive index measured below the gap by 3% on average."}, "notes": ["Spin–orbit coupling, which is left out, splits a partly filled f shell, and may change the gap and this spectrum markedly.", "The onsets share the error of HSE06's gap. We have no test on such magnets, and in our tests on 44 magnetic insulators of 3d metals HSE06 missed the measured gap by 0.7 eV on average.", "Coordinates of k are in the reciprocal axes of the conventional cell.", "The remaining notes are on the crystal's structure and ground state.", "In our tests on UO₂, CeO₂ and CeF₃, the gap in r²SCAN+U was about 1 to 3 eV too narrow (against the measured gaps in Chen and Kaltsoyannis, J. Phys. Chem. C 126, 11426, 2022; Lukens et al., Chemical Science, 2023; and Itoh et al., Journal of Luminescence, 2009).", "r²SCAN+U can choose the wrong magnetic order, or give one to a crystal that really has none."], "caution": "Some of these results are doubtful; see the notes after them.", "structure": {"cell": {"a": 7.148, "c": 19.485}, "sites": [["Na", "3a", 0, 0, 0], ["Li", "3a", 0, 0, 0.1994], ["Li", "3a", 0, 0, 0.7016], ["Ce", "3a", 0, 0, 0.5055], ["Br", "9b", 0.0335, 0.3417, 0.7703], ["Br", "9b", 0.0409, 0.7007, 0.2704]], "relaxed_in": "r²SCAN+U (U = 1 eV on Ce)", "starting_structure": "a calculated one from the Alexandria database"}, "values": {"refractive_index_at_long_wavelengths": 1.69, "electronic_permittivity": 2.87, "refractive_index_at_589_nm": 1.71, "refractive_index_at_589_nm_by_polarisation": {"across c": 1.72, "along c": 1.71}, "birefringence_at_long_wavelengths": 0.007, "birefringence_at_589_nm": 0.008, "abbe_number": 49, "onset_of_direct_absorption_at_1_per_μm_eV": 6.14, "onset_above_band_gap_eV": 1.32, "onset_of_direct_absorption_at_10_per_μm_eV": 6.4, "direct_absorption_at_589_nm_per_μm": 0, "efficiency_of_an_ideal_solar_cell_0.5_μm_thick_by_direct_absorption_percent": 0.0}, "ground_state": {"method": "r²SCAN+U", "program": "dft", "energy_above_hull_meV_per_atom": 28, "magnetic_order": "ferromagnetic", "kind_of_order_is_decided_in_this_method": false}, "notes_on_the_results": {"notes": ["Every transition is moved up by 2.69 eV, which makes the least direct gap 4.83 eV, as in HSE06. That is also its band gap.", "The transition across r²SCAN+U's least direct gap, at the zone-boundary point k = (0.5, 0, 0.5), is forbidden or nearly so: its Kane energy 2|p|²/m is under 0.01 eV. No transition at that point up to 3.0 eV higher has a mean Kane energy of 1 eV.", "Direct absorption that is under 1 per μm, but can still matter in a thick piece, begins at the least direct gap of 4.83 eV.", "The polarisations' onsets lie close together: their spread, from where one reaches 1 per μm to where all do, is 0.02 eV.", "Up to 12 eV, the mean ε₂, smoothed by 0.1 eV, has peaks of 0.50 at 6.4 eV, 0.74 at 7.2 eV, 3.4 at 8.2 eV and 4.8 at 10.1 eV.", "The shift exceeds the gap that it corrects, so the strength of the absorption near the edge is uncertain. Where that absorption is strong, the index is uncertain too, even at long wavelengths. In a magnet one shift for all transitions is crude, and those within an ion's own shell, which colour many such crystals, are missing. r²SCAN+U misplaces the f levels of Ce, so the transitions from or to them are unreliable.", "The remaining notes are on the crystal's structure and ground state.", "The magnetic order is undecided, since the lowest states are too close to rank with confidence. The spins lie 7.1 Å or more apart and hardly couple, so they would be paramagnetic at all but the lowest temperatures."]}, "run_times": {"this_property": ["HSE06 single point with band energies (10 atoms, 3×3×3 k-mesh, bands at 4 k-points, spin-polarised): 2.7 min on 16 vCPUs (Intel Xeon).", "r²SCAN+U single point with independent-particle optics, 2 runs (10 atoms, 162 k-points, spin-polarised): 47 s (1 k-point for the optics, 31 empty bands) and 6.7 min (64 empty bands, k·p interpolation between the k-points) on 16 vCPUs (Intel Xeon).", "Together these used 2.7 vCPU-hours."]}}